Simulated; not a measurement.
{"formula": "Hf2CoNi6", "space_group": "C2/m", "property": "magnetic ground state among collinear orders", "method": {"name": "r²SCAN", "program": "dft", "known_error": "On metals of V to Ni other than oxides and halides in our tests, it told rightly whether a magnet has a net moment or is an antiferromagnet in 82 of 96, made strong magnets' net moments 14% too large on average, and gave moments to 13 of 22 that have no magnetic order. Its competing phases and elements may have used any of our builds. Put on one zero, their energies agreed within 0.13 meV per atom in nine of ten, but about one magnetic run in fifty ended in another state."}, "notes": ["The moments are spins alone, and a site's is that within a sphere whose radius is about 0.4 of its atom's shortest bond.", "A label such as Ni1 counts that element's sites, in the structure's order.", "The values with spin–orbit coupling rest on a further run, with no atom moved and the spins started along c. All the others leave it out.", "Moments that are too large can reverse the polarisation's sign, as they do in iron.", "r²SCAN puts the magnetic metals Cr, Fe and Co too low in energy beside many of their compounds, so one that has been made can seem unstable, most of all where that element is among its competing phases.", "In our tests r²SCAN made most magnetic metals' net moments too large, a few by over half. A weak moment can be several times too large, and even a large one may not be real."], "caution": "Some of these results are doubtful; see the notes after them.", "structure": {"cell": {"a": 4.642, "b": 8.071, "c": 6.234, "beta": 105.58}, "sites": [["Hf", "4i", 0.3975, 0, 0.7282], ["Co", "2a", 0, 0, 0], ["Ni", "4e", 0.25, 0.25, 0], ["Ni", "8j", 0.1226, 0.1653, 0.3448]], "relaxed_in": "r²SCAN", "starting_structure": "a calculated one, made by putting other elements into a structure from the Materials Project or the Crystallography Open Database and relaxing it with the learned potential PET-OMat"}, "values": {"magnetic_order": "ferromagnetic", "kind_of_order_is_decided_in_this_method": true, "net_moment_μB_per_formula_unit": 2.3, "magnetisation_T": 0.24, "site_moments_μB": {"Hf": -0.08, "Co": 1.44, "Ni1": 0.4, "Ni2": 0.16}, "spin_polarisation_at_fermi_level_percent": -28, "with_spin_orbit": {"sizes_of_spin_moments_μB": {"Co": 1.44, "Ni": {"from": 0.15, "to": 0.4}}, "net_spin_moment_μB_per_formula_unit": 2.28}, "without_it_on_the_same_k_points": {"sizes_of_spin_moments_μB": {"Co": 1.44, "Ni": {"from": 0.16, "to": 0.4}}, "net_spin_moment_μB_per_formula_unit": 2.29}, "list_of_orders": [{"order": "parallel spins", "energy_meV_per_magnetic_atom": 0}, {"order": "spins opposed in none of the Co–Co pairs at 4.65 Å, all at 6.23 Å and all at 6.70 Å", "energy_meV_per_magnetic_atom": 7.4}, {"order": "spins opposed in 1/3 of the Co–Co pairs at 4.65 Å, none at 6.23 Å and half at 6.70 Å", "energy_meV_per_magnetic_atom": 28}, {"order": "spins opposed in 2/3 of the Co–Co pairs at 4.65 Å, none at 6.23 Å and all at 6.70 Å", "energy_meV_per_magnetic_atom": 31}]}, "ground_state": {"method": "r²SCAN", "program": "dft", "energy_above_hull_meV_per_atom": 62}, "notes_on_the_results": {"notes": ["By their coarse meshes of k-points, the list's energies can be several meV off.", "The polarisation is averaged over about 0.1 eV, and is negative since it favours the minority spin.", "This is the lowest state found from nine collinear starts. The list's distances and energies, per Co, are from rougher runs with fewer k-points, on the structure relaxed from parallel spins. With the full k-points, and relaxed only where that promised a gain, the best other state lies 8.2 meV per Co higher. The list leaves out further states, from +31 up."]}}